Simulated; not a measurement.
{"formula": "CuNi2(PO4)2", "space_group": "P-1", "property": "magnetic ground state among collinear orders", "method": {"name": "r²SCAN+U (U = 3 eV on Cu and 2.4 eV on Ni)", "program": "dft", "known_error": "On oxides and halides with a U in our tests, it told rightly whether a magnet has a net moment or is an antiferromagnet in 158 of 184, missed measured ordered moments by 0.3 μB on average, and gave an order to 10 of 11 that really have none. Its competing phases and elements may have used one too. Put on one zero, their energies agreed within 0.13 meV per atom in nine of ten, but about one magnetic run in fifty ended in another state."}, "notes": ["The moments are spins alone, and a site's is that within a sphere whose radius is about 0.4 of its atom's shortest bond.", "A label such as O1 counts that element's sites, in the structure's order.", "In our tests on ten oxides and oxychlorides of divalent Cu, the gap in r²SCAN with a U missed measured ones by 0.4 eV on average, and was from 1.0 too narrow to 0.4 too wide.", "Where Cu is beyond divalent, the gap and the moments can be false: r²SCAN with a U gave both to LaCuO₃, whose films are paramagnetic metals (Wang et al., arXiv:2504.07369, 2025)."], "caution": "Some of these results are doubtful; see the notes after them.", "structure": {"cell": {"a": 4.765, "b": 5.3, "c": 6.377, "alpha": 72.29, "beta": 86.82, "gamma": 68.22}, "sites": [["Cu", "1a", 0, 0, 0], ["Ni", "2i", 0.2995, 0.2462, 0.302], ["P", "2i", 0.3585, 0.3583, 0.774], ["O", "2i", 0.1446, 0.6632, 0.6694], ["O", "2i", 0.2415, 0.2216, -0.0043], ["O", "2i", 0.3248, 0.6422, 0.1745], ["O", "2i", 0.3945, 0.1672, 0.6257]], "relaxed_in": "r²SCAN+U (U = 3 eV on Cu and 2.4 eV on Ni)", "starting_structure": "a calculated one from the Open Quantum Materials Database"}, "values": {"magnetic_order": "antiferromagnetic", "kind_of_order_is_decided_in_this_method": true, "net_moment_μB_per_formula_unit": 0.0, "site_moments_μB": {"Cu": [0.72, -0.72], "Ni": [1.71, -1.71], "O1": [0.03, -0.03], "O3": [0.03, -0.03]}, "list_of_orders": [{"order": "the ground state's order (spins opposed in all of the Ni–Ni pairs at 3.11 Å, all of the Cu–Ni pairs at 3.26 Å and all at 3.61 Å)", "energy_meV_per_magnetic_atom": -9.6}, {"order": "spins opposed in none of the Ni–Ni pairs at 3.11 Å, all of the Cu–Ni pairs at 3.26 Å and none at 3.61 Å", "energy_meV_per_magnetic_atom": -9.5}, {"order": "Cu opposed to Ni (spins opposed in none of the Ni–Ni pairs at 3.11 Å, all of the Cu–Ni pairs at 3.26 Å and all at 3.61 Å)", "energy_meV_per_magnetic_atom": -9.0}, {"order": "parallel spins", "energy_meV_per_magnetic_atom": 0}]}, "ground_state": {"method": "r²SCAN+U", "program": "dft", "energy_above_hull_meV_per_atom": 14}, "notes_on_the_results": {"notes": ["By their coarse meshes of k-points, the list's energies can be several meV off.", "The crystal lies 14 meV per atom above another structure of this formula, one from the Materials Project in space group P2_1/c.", "Spins are opposed in all of the Ni–Ni pairs at 3.11 Å and in all of the Cu–Ni pairs at 3.27 Å. The spins form alternating (001) layers, 1.8 to 2.4 Å apart.", "This is the lowest state found from 18 collinear starts. The list's distances and energies, per Cu or Ni atom, are from rougher runs with fewer k-points, on the structure relaxed from parallel spins. With the two compared states relaxed and with the full k-points, this state lies 9.9 meV per Cu or Ni atom below parallel spins. The list leaves out further states, from −7.7 up.", "The electrons with a U may settle in several states, and this is the lowest that a search found in this cell."]}}